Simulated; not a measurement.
{"series": "Loss of X from Hf(OH)X3 as a radical, in the gas", "what_changes": "the ligand X", "about": "These values are gathered from the members' own records, and the series may have further members that aren't given here. A pair of members is compared in the methods that have both. The methods disagree on it if two put it in opposite orders, each by more than any stated margin, and it's otherwise too close to tell if one is within that margin. Signs are counted likewise. A percentage is null where the mean size is within the margin. Agreement between methods doesn't show that they're right.", "quantities": [{"quantity": "the reaction's enthalpy at 298 K, in kJ/mol", "methods_and_checks": ["Single points, in Gaussian bases, on PBE0-D3(BJ) structures, with shared vibrational and spin–orbit terms. CCSD(T) is in a triple-zeta basis, with MP2's correction to quadruple zeta. A member may never have been made. The check that follows covers only the members that are marked as within it. On 30 measured transition metals' bond enthalpies (nearly all to F, Cl or methyl, and none of them to Zr or Hf), ωB97M-V is off by a mean of 18 kJ/mol (4.8%), and passes the marks that were set beforehand."], "members": [{"member": "HfF3(OH) (X = F)", "ωB97M-V": 666.1, "PBE0-D3(BJ)": 649.0, "r²SCAN-D4": 662.0, "ωB97M(2)": 660.5, "CCSD(T)": 673.6}, {"member": "HfCl3(OH) (X = Cl)", "ωB97M-V": 508.5, "PBE0-D3(BJ)": 502.5, "r²SCAN-D4": 508.0, "ωB97M(2)": 505.7, "CCSD(T)": 505.2}, {"member": "Hf(NMe2)3(OH) (X = NMe2, dimethylamido)", "ωB97M-V": 389.5, "PBE0-D3(BJ)": 369.5, "r²SCAN-D4": 360.3, "ωB97M(2)": 393.6, "CCSD(T)": 392.9}, {"member": "Hf(OH)(OMe)3 (X = OMe, methoxo)", "ωB97M-V": 482.7, "PBE0-D3(BJ)": 462.5, "r²SCAN-D4": 460.0, "ωB97M(2)": 485.2, "CCSD(T)": 495.8}], "agreement": {"margin": 4.0, "all methods": {"on_each_member's_sign": {"agree": 4, "disagree": 0}, "on_each_pair's_order": {"agree": 6, "disagree": 0}}, "PBE0-D3(BJ) against ωB97M-V": {"on_each_member's_sign": {"agree": 4, "disagree": 0}, "on_each_pair's_order": {"agree": 6, "disagree": 0}, "mean_difference": -15.8, "mean_absolute_difference_as_percent_of_the_mean_size": 3.1, "mean_absolute_difference_in_changes_between_members_as_percent_of_their_mean_size": 5.3}, "r²SCAN-D4 against ωB97M-V": {"on_each_member's_sign": {"agree": 4, "disagree": 0}, "on_each_pair's_order": {"agree": 6, "disagree": 0}, "mean_difference": -14.1, "mean_absolute_difference_as_percent_of_the_mean_size": 2.8, "mean_absolute_difference_in_changes_between_members_as_percent_of_their_mean_size": 12.2}, "ωB97M(2) against ωB97M-V": {"on_each_member's_sign": {"agree": 4, "disagree": 0}, "on_each_pair's_order": {"agree": 6, "disagree": 0}, "mean_difference": -0.45, "mean_absolute_difference_as_percent_of_the_mean_size": 0.7, "mean_absolute_difference_in_changes_between_members_as_percent_of_their_mean_size": 4.0}, "CCSD(T) against ωB97M-V": {"on_each_member's_sign": {"agree": 4, "disagree": 0}, "on_each_pair's_order": {"agree": 6, "disagree": 0}, "mean_difference": 5.17, "mean_absolute_difference_as_percent_of_the_mean_size": 1.3, "mean_absolute_difference_in_changes_between_members_as_percent_of_their_mean_size": 6.2}}}, {"quantity": "the length of the bond that breaks, in Å", "methods_and_checks": ["Relaxed in PBE0-D3(BJ), in the DFT code. On 33 measured gas-phase bond lengths, PBE0-D3(BJ) is off by a mean of 0.009 Å (0.5%), and passes the marks that were set beforehand."], "members": [{"member": "HfF3(OH) (X = F)", "PBE0-D3(BJ)": 1.896}, {"member": "HfCl3(OH) (X = Cl)", "PBE0-D3(BJ)": 2.321}, {"member": "Hf(NMe2)3(OH) (X = NMe2, dimethylamido)", "PBE0-D3(BJ)": 2.032}, {"member": "Hf(OH)(OMe)3 (X = OMe, methoxo)", "PBE0-D3(BJ)": 1.913}]}]}